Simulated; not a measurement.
{"series": "Capture at the levels of Au_Si in 4H-SiC", "what_changes": "the charge", "about": "These values are gathered from the members' own records, and the series may have further members that aren't given here. A pair of members is compared in the methods that have both. The methods disagree on it if two put it in opposite orders, each by more than any stated margin, and it's otherwise too close to tell if one is within that margin. Signs are counted likewise. A percentage is null where the mean size is within the margin. Agreement between methods doesn't show that they're right.", "quantities": [{"quantity": "the level above the valence band, in eV", "methods_and_checks": ["DFT, in supercells of 120 to 224 sites, with the screened hybrid HSE06, r²SCAN with 1/ε∞ of exact exchange (DD-r²SCAN), the middle-range hybrid HISS and plain r²SCAN. Each has its own band edges and its own curves, along the line between the two charges' minima. A small v is a vacancy. HSE06's levels passed their lab check, missing 55 measured ones, mostly in Si, Ge and GaN, by 0.13 eV on average (10% of the gap), while HISS's and r²SCAN's failed it. HSE06's differences within a host missed by 0.14 eV, nearly their own mean size, its only three in oxides were about 0.4 eV too shallow, and no gate oxide or silicon nitride was checked."], "members": [{"member": "(+1/0)", "note": "It lies on the hexagonal site of Si.", "HSE06": 0.49, "DD-r²SCAN": 0.59, "HISS": 0.6, "r²SCAN": 0.27}, {"member": "(0/-1)", "note": "It lies on the hexagonal site of Si.", "HSE06": 1.54, "DD-r²SCAN": 1.73, "HISS": 1.84, "r²SCAN": 1.25}, {"member": "(-1/-2)", "note": "It lies on the hexagonal site of Si.", "HSE06": 2.13, "DD-r²SCAN": 2.31, "HISS": 2.43, "r²SCAN": 1.82}, {"member": "(-2/-3)", "note": "It lies on the hexagonal site of Si.", "HSE06": 2.67, "DD-r²SCAN": 2.84, "HISS": 2.99, "r²SCAN": 2.35}], "agreement": {"margin": 0.03, "all methods": {"on_each_member's_sign": {"agree": 4, "disagree": 0}, "on_each_pair's_order": {"agree": 6, "disagree": 0}}, "DD-r²SCAN against HSE06": {"on_each_member's_sign": {"agree": 4, "disagree": 0}, "on_each_pair's_order": {"agree": 6, "disagree": 0}, "mean_absolute_difference_as_percent_of_the_mean_size": 9.4, "mean_absolute_difference_in_changes_between_members_as_percent_of_their_mean_size": 3.9}, "HISS against HSE06": {"on_each_member's_sign": {"agree": 4, "disagree": 0}, "on_each_pair's_order": {"agree": 6, "disagree": 0}, "mean_difference": 0.258, "mean_absolute_difference_as_percent_of_the_mean_size": 15.1, "mean_absolute_difference_in_changes_between_members_as_percent_of_their_mean_size": 8.8}, "r²SCAN against HSE06": {"on_each_member's_sign": {"agree": 4, "disagree": 0}, "on_each_pair's_order": {"agree": 6, "disagree": 0}, "mean_difference": -0.285, "mean_absolute_difference_as_percent_of_the_mean_size": 16.7, "mean_absolute_difference_in_changes_between_members_as_percent_of_their_mean_size": 4.5}}}, {"quantity": "the mean of the two charges' relaxation energies, in eV", "methods_and_checks": ["DFT, in supercells of 120 to 224 sites, with the screened hybrid HSE06, r²SCAN with 1/ε∞ of exact exchange (DD-r²SCAN), the middle-range hybrid HISS and plain r²SCAN. Each has its own band edges and its own curves, along the line between the two charges' minima. A small v is a vacancy. These missed their lab check: 20 in HSE06, mostly in GaN, were too large by 0.17 eV on average (53% of their mean), as an offset and not a factor, though changes within a host were good to 28%."], "members": [{"member": "(+1/0)", "note": "It lies on the hexagonal site of Si.", "HSE06": 0.23, "DD-r²SCAN": 0.23, "HISS": 0.26, "r²SCAN": 0.2}, {"member": "(0/-1)", "note": "It lies on the hexagonal site of Si.", "HSE06": 0.26, "DD-r²SCAN": 0.27, "HISS": 0.29, "r²SCAN": 0.25}, {"member": "(-1/-2)", "note": "It lies on the hexagonal site of Si.", "HSE06": 0.26, "DD-r²SCAN": 0.27, "HISS": 0.29, "r²SCAN": 0.25}, {"member": "(-2/-3)", "note": "It lies on the hexagonal site of Si.", "HSE06": 0.26, "DD-r²SCAN": 0.26, "HISS": 0.28, "r²SCAN": 0.24}], "agreement": {"margin": 0.03, "all methods": {"on_each_member's_sign": {"agree": 4, "disagree": 0}, "on_each_pair's_order": {"agree": 0, "disagree": 0, "too_close_to_tell": 6}}, "DD-r²SCAN against HSE06": {"on_each_member's_sign": {"agree": 4, "disagree": 0}, "on_each_pair's_order": {"agree": 0, "disagree": 0, "too_close_to_tell": 6}, "mean_difference": 0.005, "mean_absolute_difference_in_changes_between_members_as_percent_of_their_mean_size": null}, "HISS against HSE06": {"on_each_member's_sign": {"agree": 4, "disagree": 0}, "on_each_pair's_order": {"agree": 0, "disagree": 0, "too_close_to_tell": 6}, "mean_difference": 0.0275, "mean_absolute_difference_as_percent_of_the_mean_size": 10.9, "mean_absolute_difference_in_changes_between_members_as_percent_of_their_mean_size": null}, "r²SCAN against HSE06": {"on_each_member's_sign": {"agree": 4, "disagree": 0}, "on_each_pair's_order": {"agree": 0, "disagree": 0, "too_close_to_tell": 6}, "mean_difference": -0.0175, "mean_absolute_difference_as_percent_of_the_mean_size": 6.9, "mean_absolute_difference_in_changes_between_members_as_percent_of_their_mean_size": null}}}, {"quantity": "the classical barrier to capturing an electron, in eV, where the level is in the gap and the curves give one under 2.5", "methods_and_checks": ["DFT, in supercells of 120 to 224 sites, with the screened hybrid HSE06, r²SCAN with 1/ε∞ of exact exchange (DD-r²SCAN), the middle-range hybrid HISS and plain r²SCAN. Each has its own band edges and its own curves, along the line between the two charges' minima. A small v is a vacancy. These missed their lab check: half of 16 in HSE06 were 0.12 to 2.3 eV where the measured activation energy is under 0.09, so a high one doesn't show that the real capture is slow."], "members": [{"member": "(+1/0)", "note": "It lies on the hexagonal site of Si. HSE06's is over 2.5."}, {"member": "(0/-1)", "note": "It lies on the hexagonal site of Si. HSE06's, DD-r²SCAN's, HISS's and r²SCAN's rest on an extended curve."}, {"member": "(-1/-2)", "note": "It lies on the hexagonal site of Si. HSE06's, DD-r²SCAN's, HISS's and r²SCAN's rest on an extended curve."}, {"member": "(-2/-3)", "note": "It lies on the hexagonal site of Si.", "HSE06": 0.05, "r²SCAN": 0.0}]}, {"quantity": "the classical barrier to capturing a hole, in eV, where the level is in the gap and the curves give one under 2.5", "methods_and_checks": ["DFT, in supercells of 120 to 224 sites, with the screened hybrid HSE06, r²SCAN with 1/ε∞ of exact exchange (DD-r²SCAN), the middle-range hybrid HISS and plain r²SCAN. Each has its own band edges and its own curves, along the line between the two charges' minima. A small v is a vacancy. These missed their lab check: half of 16 in HSE06 were 0.12 to 2.3 eV where the measured activation energy is under 0.09, so a high one doesn't show that the real capture is slow."], "members": [{"member": "(+1/0)", "note": "It lies on the hexagonal site of Si. HSE06's, DD-r²SCAN's and r²SCAN's rest on an extended curve.", "HSE06": 0.08, "r²SCAN": 0.01}, {"member": "(0/-1)", "note": "It lies on the hexagonal site of Si."}, {"member": "(-1/-2)", "note": "It lies on the hexagonal site of Si. HSE06's is over 2.5."}, {"member": "(-2/-3)", "note": "It lies on the hexagonal site of Si. HSE06's is over 2.5."}]}]}